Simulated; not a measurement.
{"formula": "BiSnSbO6", "space_group": "P-31c", "property": "lattice thermal conductivity", "of": {"temperature_K": 600}, "method": {"name": "the phonons' Boltzmann equation with three-phonon, four-phonon and isotope scattering, and wave-like tunnelling between branches, on forces from r²SCAN", "program": "The DFT code, phono3py 4.13 and FourPhonon 1.3, with our own scripts for the force constants", "known_error": "In our test of r²SCAN near 300 K on 44 crystals that are bonded in three dimensions, it lay typically 13% above single crystals' measured values and 50% above polycrystals', and one in ten was off by a factor of 2."}, "notes": ["The crystal is taken as perfectly ordered, and any mixing of its elements on one kind of site, as in a solid solution, would usually lower the conductivity, and greatly if their masses differ widely.", "The conductivity is a mean over directions, for the perfect lattice as it is at 0 K, whether or not that survives to this temperature.", "The force constants were fitted to the forces in 78 randomly displaced supercells, with Born charges found by perturbation theory with r²SCAN.", "The strongest bonds set the cubic forces' share, which says little of a loosely held atom.", "The carriers' medians are weighted by the heat that each mode carries, and that of the free path needn't be the product of the other two. These medians follow whichever modes still carry the heat, so more scattering can raise them.", "Branches are counted from the lowest at each wavevector.", "The phonons' mesh has 405 wavevectors, and a listed mode's share of the heat is that of all its equivalent wavevectors together. The modes nearest Γ also stand for the longer waves that the mesh misses, so their shares, and those of the lowest frequencies, depend on the mesh.", "Tunnelling between branches is in the conductivity, and is left out of the shares of the heat and of the medians.", "Wavevectors q are in the reciprocal axes of the conventional cell.", "The vibrations are calculated without spin–orbit coupling, which can shift them with such heavy atoms.", "The remaining notes are on the crystal's structure and ground state.", "With spin–orbit coupling a gap in r²SCAN is usually too narrow, so it needn't be nearer the real one than the gap without."], "values": {"conductivity_W_per_m_K": 3.1, "conductivity_by_axis_W_per_m_K": {"a": 3.3, "b": 3.3, "c": 2.7}, "isotopically_pure_conductivity_W_per_m_K": 3.1, "conductivity_in_100_nm_grains_W_per_m_K": 2.7, "conductivity_by_axis_within_one_100_nm_grain_W_per_m_K": {"a": 2.8, "b": 2.8, "c": 2.3}, "frequency_below_which_heat_is_carried_in_100_nm_grains_cm-1": {"50%": 74, "90%": 432}, "percent_of_heat_by_the_lowest_three_branches_in_100_nm_grains": 45, "lattice_thermal_diffusivity_mm2_per_s": 1.1, "isochoric_heat_capacity_MJ_per_m3_K": 2.81, "heat_carriers": {"median_free_path_nm": 9.1, "median_speed_km_per_s": 2.4, "median_lifetime_ps": 4.6, "percent_of_heat_capacity_that_carries_half_the_heat": 1.7}, "frequency_below_which_heat_is_carried_cm-1": {"50%": 62, "90%": 340}, "percent_of_heat_by_frequency_cm-1": {"0 to 50": 35, "50 to 100": 32, "100 to 150": 7, "150 to 200": 6, "200 to 250": 3, "250 to 300": 5, "300 to 350": 3, "350 to 400": 0, "400 to 450": 2, "450 to 500": 3, "over 500": 5}, "percent_of_heat_by_branch": {"1": 21, "2": 16, "3": 17, "4": 4, "5": 6, "6": 1, "7 to 54": 36}, "modes_that_carry_the_most_heat": [{"branch": 3, "at": "q = (1/9, 0, 0)", "equivalent_wavevectors": 6, "frequency_cm-1": 48, "speed_km_per_s": 5.7, "lifetime_ps": 10, "percent_of_heat": 6.1}, {"branch": 1, "at": "q = (1/9, 0, 1/5)", "equivalent_wavevectors": 12, "frequency_cm-1": 28, "speed_km_per_s": 2.5, "lifetime_ps": 26, "percent_of_heat": 5.1}, {"branch": 3, "at": "q = (1/9, 0, 1/5)", "equivalent_wavevectors": 12, "frequency_cm-1": 57, "speed_km_per_s": 5.0, "lifetime_ps": 6.4, "percent_of_heat": 4.8}, {"branch": 1, "at": "q = (1/9, 0, 0)", "equivalent_wavevectors": 6, "frequency_cm-1": 21, "speed_km_per_s": 2.4, "lifetime_ps": 36, "percent_of_heat": 3.9}, {"branch": 2, "at": "q = (1/9, 0, 1/5)", "equivalent_wavevectors": 12, "frequency_cm-1": 31, "speed_km_per_s": 3.1, "lifetime_ps": 12, "percent_of_heat": 3.6}, {"branch": 1, "at": "q = (1/9, 0, 2/5)", "equivalent_wavevectors": 12, "frequency_cm-1": 39, "speed_km_per_s": 2.3, "lifetime_ps": 18, "percent_of_heat": 2.2}, {"branch": 3, "at": "q = (0, 0, 1/5)", "equivalent_wavevectors": 2, "frequency_cm-1": 31, "speed_km_per_s": 4.5, "lifetime_ps": 18, "percent_of_heat": 2.0}, {"branch": 2, "at": "q = (1/9, 0, 0)", "equivalent_wavevectors": 6, "frequency_cm-1": 27, "speed_km_per_s": 3.2, "lifetime_ps": 9.8, "percent_of_heat": 1.8}], "heat_capacity_weighted_anharmonic_linewidth_percent_of_frequency": 3.0, "cubic_forces_at_classical_thermal_displacements_percent_of_harmonic": 19, "four_phonon_percent_of_heat_carrying_phonons_scattering": 13, "tunnelling_percent_of_conductivity": 18}, "structure": {"cell": {"a": 5.359, "c": 9.925}, "sites": [["Bi", "2b", 0, 0, 0], ["Sn", "2c", "1/3", "2/3", 0.25], ["Sb", "2d", "2/3", "1/3", 0.25], ["O", "12i", 0.0104, 0.3699, 0.6395]], "relaxed_in": "r²SCAN", "starting_structure": "a calculated one from the Alexandria database"}, "ground_state": {"method": "r²SCAN", "program": "dft", "energy_above_hull_meV_per_atom": 29, "magnetic_order": "none"}, "notes_on_the_results": {"notes": ["The conductivity would be 14% higher without four-phonon scattering, and unchanged in the relaxation-time approximation.", "Our own correction for the longest sound waves, which phono3py's mesh samples poorly, gives 10% of the conductivity.", "The grains' walls are taken to scatter every phonon. The conductivity in grains includes 0.54 W/(m K) of tunnelling, which was calculated again with the walls' scattering added to the modes' widths. The values by axis within one grain include tunnelling.", "Tunnelling isn't calculated again for the mean values without four-phonon scattering and with one isotope of each element, but is held at 0.54 W/(m K).", "By the fitted force constants, the lowest optical mode at Γ is 79 cm⁻¹, moving the atoms mostly perpendicular to c, with 99% of its kinetic energy on Bi; and the lowest mode of the waves that double the cell, at M, is 45 cm⁻¹, with 59% of its kinetic energy on Bi, 21% on Sn and 11% on Sb. A mode can be low because its atoms are heavy, so these shares needn't show which atom is held most loosely.", "A separate calculation of its harmonic spectrum, by frozen waves, found no imaginary mode at its own wavevectors.", "The remaining notes are on the crystal's structure and ground state.", "Without spin–orbit coupling, a wide gap in r²SCAN of an oxide of Bi is typically within about 10% of the measured edge of absorption."]}, "run_times": {"this_property": ["Drawing of randomly displaced supercells: 2 s on 4 vCPUs (AMD EPYC).", "r²SCAN single point, 76 runs: from 8 s (54 atoms, 2×2×2 k-mesh) to 22 s (90 atoms, 2×2×2 k-mesh) on 16 vCPUs (AMD EPYC), summing to 18 min.", "r²SCAN single point, 6 runs (54 atoms, 6 k-points): 16 to 22 s each on 4 vCPUs (AMD EPYC), summing to 1.9 min.", "r²SCAN DFPT permittivity and Born charges with their ground state (18 atoms, 48 k-points, further k-points of its own for the field's response): 30 s on 16 vCPUs (AMD EPYC).", "phono3py and FourPhonon, phonon Boltzmann transport with three-phonon scattering and randomly sampled four-phonon processes, after a fit of force constants to given forces (18 atoms, 405 three-phonon q-points): 3.4 min on 16 vCPUs (AMD EPYC).", "Together these used 6.0 vCPU-hours."]}}